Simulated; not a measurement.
{"property": "binding of a point defect to a dislocation", "host": "AlP", "host_structure": "zinc-blende", "dislocation": "30° Shockley partial", "burgers_vector": "1/6⟨112⟩, 2.24 Å long", "line": "⟨110⟩", "glide_plane": "{111}", "core": "P core", "form": "glide set, with its core atoms paired along the line", "defect": "Si in place of Al", "series": ["Substitutes for Al, and its vacancy, at the 30° Shockley partial (P core) in AlP, by defect", "Si in place of Al at the dislocations of AlP, by dislocation"], "definition": "The defect's energy in the perfect crystal less that at its best place found at the core, each over the same cell without it, so that a positive value means attraction. The defect is defined by the atoms added and removed, and may take any shape. The main value has the Fermi level at the middle of each method's own gap, and on each side the charge that HSE06 makes stable there, among those found. The cores' own bands keep their filling.", "cell": "A periodic cell of 576 atoms, 15.5 Å long along the line, has two straight dislocations of opposite sign, joined by a ribbon of intrinsic stacking fault. Each lies 19 Å from the nearest other, and the cell was strained to cancel its mean stress, except along the line. The two cores are chemically unlike, and can carry opposite charges, which shifts each one's electrostatic potential. One dislocation takes the defect.", "method": "Plane-wave PAW DFT in our DFT code, at 0 K, with no vibrations or spin–orbit coupling. Every run has a cutoff of 330 eV (the middle of its fade, and below the program's default for many elements) and Gaussian smearing of 0.01 eV. r²SCAN relaxed the structures, at its own lattice. The values in HSE06 and a dielectric-dependent r²SCAN hybrid (13.6% exact exchange, which is 1/ε∞ in r²SCAN) are single points on those. Each supercell's energy follows our DFT code's search for lower electronic states, magnetic ones included. The reference is a perfect supercell of 576 atoms with the same length along the line. Forces are under 0.02 eV/Å, at the k-point (¼, ¼, ¼). Charged cells have Kumagai and Oba's correction, with r²SCAN's static permittivity (a mean of 9.5), and the two cells are aligned by the potential at the atoms farthest from the cores. A charge counts only where our own test finds its carriers bound to the defect, and not spread through the cell or along a core. A carrier that only a hybrid's own relaxation would trap is missed.", "search": "At the core the learned potential PET-MAD made 67 relaxations, from unlike sites and from random leaps. At each charge of the main search another learned potential relaxed 47 starts. DFT relaxed 33 structures: the lowest of those and some sites picked for their strain or bonding, and at other charges its own lowest and some with a bond opened. The perfect crystal was searched likewise, with 6 in DFT.", "known_errors": "This kind of calculation missed its small check against measurements. In Si, r²SCAN binds neutral O 44% and neutral B 90% more strongly than measured, and neutral Au 53% more weakly, though measurements average over sites. A weaker check of sites, mostly against images of nitride alloys, passed with 9 of 10: in eight cases in GaN, AlN and diamond (four from one experiment) r²SCAN puts the solute on the observed side of the core, as its size alone would, and in GaN it picks the dislocation that gathers more Al, but not the one that gathers more Mg. Binding energies in other hosts, and the charge levels, are unchecked. In 15 repeats, a cell with 1.8 times the atoms changed r²SCAN's binding by 0.025 eV (3%) on average, and by up to 0.08 eV (20%) for a charged dopant in GaAs. In 5, a longer line changed it by 0.016 eV (1%) on average. In 29 random cases, two searches from different seeds, one twice as wide and neither with exchanges of atoms, gave main values within 0.05 eV in 25. For a vacancy and an interstitial in SiC they differed by 0.6 and 0.7 eV (19 and 66%). In 6 cases the energy at some charge differed by over 0.1 eV, so the other charges and the levels are less sure. On 67 bindings in 14 semiconductors, r²SCAN in VASP differed by 0.024 eV (2%) on average, and at most by 0.18 eV (43%), for Cu in InP. That leaves out five in which VASP ended in another spin state, and those in which it gave no value. In 58 tests of r²SCAN, PBEsol and RPBE on small cells, these settings gave forces within 0.5% of those at 600 eV with the default cores.", "doubts": ["A charged defect's binding here includes the electrostatic potential of a charged line, which depends on the distance to the other core, and in a real crystal on its screening.", "Some of these results are doubtful; see the notes after them."], "charge": {"at_the_core": 1, "in_the_perfect_crystal": 1}, "binding_energy_eV": {"r²SCAN": 0.09, "HSE06": 0.09, "dielectric-dependent r²SCAN hybrid": 0.09}, "agreement": "All find attraction. They span 0.00 eV, or 0% of their mean size.", "by_charge": {"+1": {"r²SCAN at the core": "4 P at 2.24–2.29 Å, 0.0 μB", "r²SCAN in the perfect crystal": "4 P at 2.29 Å, 0.0 μB", "binding_eV": {"r²SCAN": 0.09, "HSE06": 0.09}}, "0": {"r²SCAN at the core": "4 P at 2.22–2.30 Å, 1.0 μB", "r²SCAN in the perfect crystal": "leaves electrons in a band"}, "−1": {"r²SCAN at the core": "4 P at 2.20–2.33 Å, 0.0 μB", "r²SCAN in the perfect crystal": "3 P at 2.28 Å, 0.0 μB, and metastable, as freeing carriers to a band gains 0.73 eV"}, "−2": {"r²SCAN at the core": "4 P at 2.19–2.31 Å, 1.0 μB, but not stable while the clean core is neutral, so the core itself may hold these carriers", "r²SCAN in the perfect crystal": "not calculated"}, "−3": {"r²SCAN at the core": "4 P at 2.18–2.31 Å, 0.0 μB, but not stable while the clean core is neutral, so the core itself may hold these carriers", "r²SCAN in the perfect crystal": "not calculated"}}, "charge_levels": {"about": "Transitions between the charges that count, in eV above the perfect crystal's valence edge, so with no shallow, hydrogen-like ones. HSE06 has only the charges that r²SCAN makes stable, or nearly so, in or near its gap, at the core or in the crystal. The core's are given only within the window in which the clean core stays neutral, as judged by the clean array's bands and by opening a bond to trap two carriers.", "r²SCAN": {"crystal's_gap": 1.92, "in_the_perfect_crystal": "none found", "window": [1.04, 1.38], "at_the_core": "none found", "binding_eV_with_the_Fermi_level_at_the_window's_ends": [0.09, 0.75]}, "HSE06": {"crystal's_gap": 2.28, "in_the_perfect_crystal": "none found", "window": [1.08, 1.72], "at_the_core": {"+1/−1": 1.39}, "binding_eV_with_the_Fermi_level_at_the_window's_ends": [0.09, 0.74]}}, "by_place": {"about": "r²SCAN's binding at each unlike place that it relaxed, with the charge +1 there and in the perfect crystal. It leaves out 2 where the defect didn't hold that charge or the other dislocation changed, which may be lower.", "columns": ["x from the core's middle (Å)", "y", "the clean site's volume (% over the crystal's)", "nearest atoms", "binding (eV)"], "rows": [[0.9, -6.2, -2.7, "4 P at 2.24–2.29 Å", 0.09], [-8.6, 9.8, 0.1, "4 P at 2.29 Å", 0.02, "between the dislocations"], [5.2, 0.3, -1.7, "4 P at 2.24–2.30 Å", 0.01], [-0.2, -3.0, 1.0, "4 P at 2.27–2.33 Å", -0.16], [1.9, 0.2, -0.5, "4 P at 2.26–2.32 Å", -0.16], [-2.3, 0.3, 0.1, "4 P at 2.26–2.33 Å", -0.17], [1.8, 0.2, 8.7, "4 P at 2.28–2.39 Å", -0.51]]}, "structures_in_r²SCAN": {"about": "Of the main states. Atoms are given in Å from the guest, with z along the line, and at the core y normal to {111}. The crystal's nearest neighbours are 2.37 Å apart. A Löwdin charge depends on its basis, and suits only a comparison of the two places.", "clean_core": {"period_ang": 7.75, "in_7.75_ang_of_line": {"rings_of_3_4_5_or_7_atoms": {"5": 3}, "atoms_without_their_four_usual_neighbours": {"P bonded to 3 Al and 1 P": 2}}, "shortest_and_longest_bonds_ang": {"Al–P": [2.32, 2.46], "P–P": [2.28, 2.28]}, "least_and_greatest_bond_angle_deg": [90, 125]}, "at_the_core": {"ang_from_the_core's_middle": 6.2, "side": "the extra half-plane's (compressed)", "clean_site's_Voronoi_volume_percent_over_the_crystal's": -2.7, "clean_site's_neighbours": {"P": 4}, "electron's_potential_energy_at_the_clean_site_over_the_far_atoms'_eV": 0.06, "nearest_atoms": "4 P at 2.24–2.29 Å", "ang_off_its_site": 0.03, "host_atoms_that_moved_over_0.3_bonds": 0, "Lowdin_charge_e": 0.49, "moment_added_to_the_cell_muB": 0.0, "charge_correction_eV": 0.08, "atoms": ["Si 0.00 0.00 0.00", "P 0.02 2.24 0.00", "P 1.06 -0.68 1.88", "P -2.17 -0.69 0.10", "P 1.05 -0.68 -1.91", "Al 1.10 -3.08 1.90", "Al 3.33 0.12 1.79", "Al -2.23 -3.09 0.08", "Al 1.10 -3.08 -1.96", "Al -1.18 3.14 -1.82", "Al -3.36 0.07 -1.82", "Al -1.15 3.14 1.87", "Al -0.07 0.15 -3.87", "Al -0.07 0.14 3.88", "Al 2.22 3.22 -0.18", "Al 3.33 0.11 -2.05", "Al -3.36 0.08 2.08"]}, "in_the_perfect_crystal": {"nearest_atoms": "4 P at 2.29 Å", "ang_off_its_site": 0.0, "host_atoms_that_moved_over_0.3_bonds": 0, "Lowdin_charge_e": 0.49, "moment_added_to_the_cell_muB": 0.0, "charge_correction_eV": 0.08, "atoms": ["Si 0.00 0.00 0.00", "P -2.16 -0.76 0.00", "P 0.00 2.29 0.00", "P 1.08 -0.76 -1.87", "P 1.08 -0.76 1.87", "Al 1.11 -3.18 -1.92", "Al -1.13 3.14 -1.96", "Al -3.34 0.02 -1.96", "Al 1.11 -3.18 1.92", "Al -1.13 3.14 1.96", "Al -3.34 0.02 1.96", "Al -2.21 -3.18 0.00", "Al 3.37 0.02 -1.91", "Al 3.37 0.02 1.92", "Al 2.26 3.15 0.00", "Al -0.02 0.02 -3.88", "Al -0.02 0.02 3.88"]}}, "notes_on_the_results": {"doubts": ["At the main charge, a state 0.16 eV lower in r²SCAN was set aside, as the other dislocation's bonds had changed in it.", "In r²SCAN the clean cell would itself take up charge at that Fermi level, so the neutral line isn't the true reference there."]}, "run_times": ["r²SCAN relaxation of the host alone in the dipole's cell, with a search for lower electronic states, in our DFT code (576 atoms): 26 s on one H100.", "a search of a defect's sites and shapes, with the learned potential PET-MAD, 2 runs (576 atoms): 186 to 282 s each on 16 vCPUs (AMD EPYC 9755).", "r²SCAN relaxation of the defect in the dipole's cell, with a search for lower electronic states, in our DFT code, 33 runs (576 atoms): 25 to 95 s each on one H100.", "relaxations with a learned potential, and not DFT, 8 runs (576 atoms): 5 to 13 s each on one shared H100.", "r²SCAN relaxation of the host after the guest has left, in the dipole's cell, with a search for lower electronic states, in our DFT code, 6 runs (576 atoms): 31 to 56 s each on one H100.", "HSE06 single point of the defect in the dipole's cell, with a search for lower electronic states, in our DFT code, 3 runs (576 atoms): 47 to 59 s each on one H100.", "HSE06 single point of the host alone in the dipole's cell, with a search for lower electronic states, in our DFT code (576 atoms): 45 s on one H100.", "r²SCAN relaxation of carriers that the clean core traps, in the dipole's cell, with a search for lower electronic states, in our DFT code, 2 runs (576 atoms): 28 to 35 s each on one H100.", "HSE06 single point of carriers that the clean core traps, in the dipole's cell, with a search for lower electronic states, in our DFT code (576 atoms): 48 s on one H100.", "dielectric-dependent r²SCAN hybrid single point of the defect in the dipole's cell, with a search for lower electronic states, in our DFT code (576 atoms): 69 s on one H100.", "dielectric-dependent r²SCAN hybrid single point of the host alone in the dipole's cell, with a search for lower electronic states, in our DFT code (576 atoms): 65 s on one H100.", "r²SCAN relaxation of the host alone in the perfect supercell, with a search for lower electronic states, in our DFT code (576 atoms): 24 s on one H100.", "r²SCAN relaxation of the defect in the perfect supercell, with a search for lower electronic states, in our DFT code, 6 runs (576 atoms): 26 to 59 s each on one H100.", "HSE06 single point of the defect in the perfect supercell, with a search for lower electronic states, in our DFT code (576 atoms): 46 s on one H100.", "HSE06 single point of the host alone in the perfect supercell, with a search for lower electronic states, in our DFT code (576 atoms): 44 s on one H100.", "dielectric-dependent r²SCAN hybrid single point of the defect in the perfect supercell, with a search for lower electronic states, in our DFT code (576 atoms): 66 s on one H100.", "dielectric-dependent r²SCAN hybrid single point of the host alone in the perfect supercell, with a search for lower electronic states, in our DFT code (576 atoms): 68 s on one H100."]}